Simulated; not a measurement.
{"formula": "C17H13CuN3O6", "space_group": "C2", "property": "relaxed structure and formation energy", "method": {"name": "r²SCAN+rVV10", "program": "dft", "known_error": "On molecular and organic crystals with hydrogen in our tests, none with a Hubbard U, it put 14 formation energies 0.1 eV per atom below their measured enthalpies, and made volumes 5% too small, on average. Its competing phases and elements may have used any of our builds. Put on one zero, their energies agreed within 0.13 meV per atom in nine of ten, but about one magnetic run in fifty ended in another state."}, "notes": ["The hull is built from a list of measured and predicted phases of these elements, in the same method. Most of those were relaxed by a learned potential and then loosely by DFT, which in a few left the potential's cell as it was.", "In our tests the cohesive energies of 22 transition metals missed by 0.4 eV per atom on average, and a compound carries its elements' errors in proportion.", "The formation energy leaves out zero-point energy, which matters with so much hydrogen.", "An organic compound can lie far above the hull and still keep, since its bonds change only over high barriers.", "The groups are judged by their atoms' distances, and leave out bonds to metals.", "A label such as N1 counts that element's sites, in the structure's order.", "The formation energy is relative to N₂ molecules, H₂ molecules, fcc Cu, graphite and O₂ molecules.", "Our list of phases has no other structure of this formula, so none was compared.", "r²SCAN binds monovalent Cu in oxides too weakly against divalent Cu and the metal, by about 0.1 eV for each Cu atom in our test against measurement. So it makes Cu₂O unstable against CuO and Cu, though the real one is stable.", "Without a U, the gap in r²SCAN+rVV10 of a compound with moments on an open d shell can be several times too narrow.", "r²SCAN+rVV10 can choose the wrong magnetic order, or give one to a crystal that really has none."], "caution": "Some of these results are doubtful; see the notes after them.", "structure": {"cell": {"a": 9.994, "b": 11.02, "c": 13.991, "beta": 102.05}, "sites": [["N", "2a", 0, 0, 0], ["N", "2a", 0, 0.361, 0], ["N", "2b", 0, 0.2621, 0.5], ["N", "2b", 0, 0.6239, 0.5], ["N", "4c", 0.0776, 0.0389, 0.8192], ["H", "4c", 0.0451, 0.3694, 0.8626], ["H", "4c", 0.0509, 0.5938, 0.8576], ["H", "4c", 0.1222, 0.3933, 0.3227], ["H", "4c", 0.0217, 0.5008, 0.3215], ["H", "4c", 0.1238, 0.7514, 0.7567], ["H", "4c", 0.1223, 0.7766, 0.3269], ["H", "4c", 0.134, 0.2521, 0.6334], ["H", "4c", 0.1511, 0.0286, 0.6343], ["H", "4c", 0.2008, 0.9925, 0.0737], ["H", "4c", 0.2107, 0.6331, 0.5387], ["H", "4c", 0.2085, 0.7652, 0.0796], ["H", "4c", 0.2191, 0.8574, 0.5449], ["H", "4c", 0.2471, 0.927, 0.8483], ["Cu", "2a", 0, 0.1798, 0], ["Cu", "2b", 0, 0.4438, 0.5], ["C", "2a", 0, 0.6134, 0], ["C", "2a", 0, 0.7479, 0], ["C", "2b", 0, 0.0089, 0.5], ["C", "2b", 0, 0.8758, 0.5], ["C", "4c", 0.0254, 0.4229, 0.9233], ["C", "4c", 0.027, 0.5486, 0.9207], ["C", "4c", 0.07, 0.8358, 0.7609], ["C", "4c", 0.0565, 0.0537, 0.2235], ["C", "4c", 0.0661, 0.8503, 0.2856], ["C", "4c", 0.0761, 0.1993, 0.574], ["C", "4c", 0.0825, 0.0741, 0.5752], ["C", "4c", 0.1127, 0.9381, 0.0415], ["C", "4c", 0.1178, 0.686, 0.5229], ["C", "4c", 0.1165, 0.8125, 0.044], ["C", "4c", 0.1219, 0.8112, 0.5261], ["C", "4c", 0.1407, 0.931, 0.8117], ["C", "4c", 0.1173, 0.1755, 0.208], ["C", "4c", 0.1296, 0.961, 0.2781], ["C", "4c", 0.2214, 0.4806, 0.6771], ["O", "4c", 0.1105, 0.4691, 0.356], ["O", "4c", 0.1433, 0.1274, 0.8701], ["O", "4c", 0.1386, 0.1984, 0.1231], ["O", "4c", 0.1494, 0.5339, 0.7265], ["O", "4c", 0.1452, 0.2429, 0.2799], ["O", "4c", 0.1831, 0.4379, 0.5912]], "relaxed_in": "r²SCAN+rVV10", "before_relaxation": {"source": "a measured one from the Crystallography Open Database", "space_group": "C2", "cell": {"a": 10.536, "b": 11.077, "c": 14.174, "beta": 105.12}, "sites": [["N", "2a", 0, 0, 0], ["N", "2a", 0, 0.362, 0], ["N", "2b", 0, 0.2612, 0.5], ["N", "2b", 0, 0.6276, 0.5], ["N", "4c", 0.0598, 0.0594, 0.8194], ["H", "4c", 0.0554, 0.3842, 0.8794], ["H", "4c", 0.0682, 0.5873, 0.8801], ["H", "4c", 0.0704, 0.4237, 0.3056], ["H", "4c", 0.0766, 0.5322, 0.3556], ["H", "4c", 0.1117, 0.7922, 0.7579], ["H", "4c", 0.1127, 0.8042, 0.3197], ["H", "4c", 0.1443, 0.2422, 0.6163], ["H", "4c", 0.1545, 0.0362, 0.6186], ["H", "4c", 0.1899, 0.9739, 0.0603], ["H", "4c", 0.1916, 0.6417, 0.5291], ["H", "4c", 0.1943, 0.7749, 0.0624], ["H", "4c", 0.1969, 0.8504, 0.5322], ["H", "4c", 0.2166, 0.9538, 0.8421], ["Cu", "2a", 0, 0.1819, 0], ["Cu", "2b", 0, 0.4443, 0.5], ["C", "2a", 0, 0.6197, 0], ["C", "2a", 0, 0.7533, 0], ["C", "2b", 0, 0.0101, 0.5], ["C", "2b", 0, 0.8746, 0.5], ["C", "4c", 0.0339, 0.426, 0.93], ["C", "4c", 0.0388, 0.5489, 0.9288], ["C", "4c", 0.0652, 0.8626, 0.762], ["C", "4c", 0.0684, 0.0687, 0.2219], ["C", "4c", 0.0694, 0.8695, 0.2841], ["C", "4c", 0.085, 0.1994, 0.5677], ["C", "4c", 0.091, 0.0757, 0.5705], ["C", "4c", 0.1115, 0.9326, 0.0355], ["C", "4c", 0.1136, 0.6853, 0.5175], ["C", "4c", 0.1156, 0.8156, 0.0371], ["C", "4c", 0.1168, 0.81, 0.5188], ["C", "4c", 0.127, 0.9579, 0.8122], ["C", "4c", 0.1317, 0.1833, 0.2031], ["C", "4c", 0.1371, 0.974, 0.2763], ["C", "4c", 0.2164, 0.4826, 0.6788], ["O", "4c", 0.1026, 0.4593, 0.3597], ["O", "4c", 0.1234, 0.1485, 0.8753], ["O", "4c", 0.1473, 0.1995, 0.1192], ["O", "4c", 0.148, 0.5297, 0.7267], ["O", "4c", 0.1691, 0.2554, 0.272], ["O", "4c", 0.1793, 0.4408, 0.593]]}}, "values": {"formation_energy_eV_per_atom": -0.25, "energy_above_hull_meV_per_atom": 274, "cohesive_energy_eV_per_atom": 5.18, "band_gap_eV": 1.54, "gap_is_direct": true, "least_direct_gap_eV": 1.54, "density_g_per_cm3": 1.85, "volume_Å3_per_atom": 9.42, "magnetic_order": "ferromagnetic", "kind_of_order_is_decided_in_this_method": false, "net_moment_μB_per_formula_unit": 1.0, "covalent_groups_of_non_metals_per_formula_unit": {"C10H8N2": 1, "C7H3NO5": 1, "H2O": 1}, "dimensions_of_bonding": 2, "is_polar": true, "nearest_neighbours_Å": {"H–O": 0.98, "H–C": 1.08, "C–O": 1.24, "N–O": 1.3, "N–C": 1.34, "C–C": 1.38, "N–Cu": 1.98}, "neighbours": {"N1, N2, N3 and N4": "2 C at 1.34 Å (118 to 119° apart) and 1 Cu at 1.98 to 2.00 Å", "N5": "1 O at 1.30 Å and 2 C at 1.36 Å", "H1, H2, H5, H6, H7, H8, H9, H10, H11, H12 and H13": "1 C at 1.08 Å", "H3": "1 O at 0.98 Å, facing 1 O at 1.79 Å (O–H···O 171°)", "H4": "1 O at 0.98 Å, facing 1 O at 1.74 Å (O–H···O 168°)", "Cu1 and Cu2": "2 N at 1.98 to 2.00 Å and 4 O (2 at 1.98 to 2.00 and 2 at 2.51 to 2.60 Å)", "C1, C2, C3, C4 and C18": "3 C at 1.39 to 1.51 Å", "C5, C10, C12, C13 and C16": "1 H at 1.08 Å, 1 N at 1.34 to 1.36 Å and 1 C at 1.38 to 1.39 Å (N–C–C 121 to 123°)", "C6, C7, C9, C11, C14 and C15": "1 H at 1.08 Å and 2 C at 1.38 to 1.39 Å (C–C–C 119 to 120°)", "C8": "1 N at 1.36 Å and 2 C at 1.39 and 1.51 Å", "C17 and C19": "2 O at 1.24 to 1.27 Å (126 to 127° apart) and 1 C at 1.51 Å", "O1": "2 H at 0.98 Å (105° apart) and 1 Cu at 2.51 Å", "O2": "1 N at 1.30 Å and 1 Cu at 2.60 Å (N–O–Cu 105°)", "O3 and O6": "1 C at 1.27 Å and 1 Cu at 1.98 to 2.00 Å (C–O–Cu 124 to 130°)", "O4 and O5": "1 C at 1.24 Å"}, "shortest_distances_of_other_pairs_Å": {"Cu–C": 2.9}, "lowest_mixture_of_other_formulas": [{"formula": "(NH4)4(CO3)(HCO3)2·H2O", "space_group": "Fmm2", "share_of_atoms": 0.463, "formation_energy_eV_per_atom": -0.915, "structure_is_from": "the Materials Project"}, {"formula": "C", "share_of_atoms": 0.375}, {"formula": "NH4CH2O2N", "space_group": "Ibam", "share_of_atoms": 0.138, "formation_energy_eV_per_atom": -0.731, "structure_is_from": "the Materials Project"}, {"formula": "Cu", "share_of_atoms": 0.025}], "energy_above_that_mixture_meV_per_atom": 274}, "measured": ["Measured at an unlisted temperature: a = 10.536 Å, b = 11.077 Å, c = 14.174 Å and β = 105.12° (Wen et al., Crystal Growth & Design, 2009; COD 4508927). The relaxed volume is 5.6% smaller. In the measured cell, the relaxed fractional coordinates put the farthest atom 0.70 Å from its measured place. One C atom's nearest N in the measured crystal lies at 1.33 Å, and in the relaxed one those two lie 1.36 Å apart. Either the calculation or the measurement may be at fault, since published coordinates are often much less sure than the cell."], "notes_on_the_results": {"notes": ["DFT reaches this structure both by itself and after a learned potential has taken the relaxation's first steps. No distortion of lower symmetry was looked for, except any that an order of spins or orbitals brings, so the crystal may be unstable against one.", "Its volume ends 6% smaller than in the measured structure from which it began. The calculation leaves out thermal and zero-point expansion.", "The strongest bonds, judged by their lengths, form layers, and the shortest contact between those is H–O at 1.79 Å. Between atoms other than H it is O–O at 2.76 Å.", "The magnetic order is undecided, since the lowest states are too close to rank with confidence. The spins lie 7.4 Å or more apart and hardly couple, so they would be paramagnetic at all but the lowest temperatures.", "The band gap is direct, at Γ. Both edges of the gap belong to the minority spin. The conduction bands are as low at the zone-boundary point k = (0.5, 0.5, 0), to within 0.01 eV. Here k is in the reciprocal axes of the conventional cell."]}, "run_times": {"relaxation_and_ground_state": ["The learned potential PET-MAD, first guess at the structure, which DFT may not use (80 atoms): 1.7 min on 4 vCPUs (AMD EPYC).", "r²SCAN+rVV10 single point, 15 runs: from 11 s (80 atoms, 12 k-points, light settings) to 48 s (160 atoms, 9 k-points, spin-polarised, light settings) on 16 vCPUs (AMD EPYC), summing to 6.8 min.", "r²SCAN+rVV10 relaxation, 7 runs (spin-polarised): from 39 s (80 atoms, 18 k-points, 2 steps) to 2.4 min (160 atoms, 30 k-points, 2 steps) on 16 vCPUs (AMD EPYC), summing to 9.0 min.", "r²SCAN+rVV10 single point with band energies, 2 runs (80 atoms, 60 k-points, spin-polarised): 73 s (bands at 58 k-points) and 91 s (bands at 32 k-points) on 16 vCPUs (AMD EPYC).", "Together these used 5.0 vCPU-hours."]}}